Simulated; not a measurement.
{"formula": "Hg2MoF5", "space_group": "C2/m", "property": "band gap", "method": {"name": "HSE06, without phonons or spin–orbit coupling", "program": "dft", "known_error": "In our tests HSE06 left no gap in two magnets that are measured to have one of about 1 eV or more."}, "notes": ["The calculation keeps the crystal's symmetry, so it could miss a gap that needs orbitals or charges to order, or atoms to pair.", "Spin–orbit coupling, which is left out, can open a gap in a partly filled 4d or 5d shell.", "An atomic sphere holds only a third to three quarters of a 4d or 5d ion's spin.", "The remaining notes are on the crystal's structure and ground state.", "r²SCAN+U can choose the wrong magnetic order, or give one to a crystal that really has none."], "caution": "The crystal's structure or ground state is in some doubt; see the notes after the results.", "values": {"band_gap_eV": 0.0, "sizes_of_the_largest_moments_within_atomic_spheres_μB": {"Mo": 1.12}}, "structure": {"cell": {"a": 9.714, "b": 7.92, "c": 4.184, "beta": 113.41}, "sites": [["Hg", "4i", 0.098, 0, 0.8396], ["Mo", "2b", 0, 0.5, 0], ["F", "2d", 0, 0.5, 0.5], ["F", "8j", 0.1571, 0.3315, 0.1379]], "relaxed_in": "r²SCAN+U (U = 2.7 eV on Mo)", "starting_structure": "a calculated one from the Alexandria database"}, "ground_state": {"method": "r²SCAN+U", "program": "dft", "energy_above_hull_meV_per_atom": 101, "band_gap_eV": 0.0, "band_gap_with_spin_orbit_eV": 0.0, "magnetic_order": "antiferromagnetic"}, "notes_on_the_results": {"notes": ["The valence and conduction bands overlap, by at least 0.23 eV.", "The remaining notes are on the crystal's structure and ground state.", "The crystal comes out as a metal with its U, which suits insulators: a U favours moments, and an order of charges or orbitals that would open a gap can be missed."]}, "run_times": {"this_property": ["HSE06 single point with band energies, 2 runs (16 atoms, 60 k-points, bands at 11 k-points, spin-polarised): 88 to 95 s each on 32 vCPUs (Intel Xeon).", "PBEsol+U single point, 2 runs (16 atoms, 12 k-points, spin-polarised): 10 to 15 s each on 4 vCPUs (Intel Xeon).", "PBEsol+U search for the lowest filling of the orbitals (16 atoms, 12 k-points, spin-polarised, light settings): 2.0 min on 4 vCPUs (Intel Xeon).", "Together these used 1.8 vCPU-hours."]}}